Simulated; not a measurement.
{"formula": "GdRh3B2", "space_group": "P6/mmm", "property": "surface energy and work function", "of": {"face": "(0 0 0 1)", "terminations": ["GdB2, with 3 Rh at 1.53 Å beneath it as cut", "3 Rh, with GdB2 at 1.53 Å beneath it as cut"]}, "method": {"name": "r²SCAN on a slab", "program": "dft", "known_error": "In our r²SCAN tests on four faces of Fe and Ni, work functions were 0.25 to 1.0 eV too low, and Fe's mean surface energy matched measurement; other magnets' are untested."}, "notes": ["The slab was started in the crystal's magnetic order, and no other was tried at the face.", "The surface stress is rough: in our test on one face of a metal, it went from 0.8 to 1.9 N/m with the mesh and the thickness.", "The moments are sizes, for each element's outermost atoms, however deep those lie. Each is within a sphere whose radius is about 0.4 of its atom's shortest bond, so a change in that bond at the face changes the value by that alone.", "The cut breaks 23.2 Gd–Rh (3.13 Å), 23.2 Rh–B (2.19 Å), 11.6 Rh–Rh (3.05 Å) and 3.9 Gd–Gd (3.05 Å) bonds per nm², for the two new faces together.", "The slab's two sides differ, so its energy and stress are their means, and any pair of numbers is in the order of the terminations.", "The slab is bare and stoichiometric. A learned potential (PET-OMat, with Tb for Gd) chose its cut and starting positions, from which r²SCAN relaxed it, with its middle held. A reconstruction may have been missed, and no other thickness was tried.", "The remaining notes are on the crystal's structure and ground state.", "r²SCAN can choose the wrong magnetic order in a metal."], "structure": {"cell": {"a": 5.461, "c": 3.055}, "sites": [["Gd", "1a", 0, 0, 0], ["Rh", "3g", 0.5, 0, 0.5], ["B", "2c", "1/3", "2/3", 0]], "relaxed_in": "r²SCAN", "starting_structure": "a measured one from the Crystallography Open Database", "slab": {"atoms": 24, "thickness_A": 12.2, "surface_cell": {"a": 5.46, "b": 5.46, "gamma": 120.0}}}, "values": {"mean_surface_energy_J_per_m2": 2.42, "work_function_eV": [2.86, 4.74], "mean_tensile_surface_stress_averaged_over_directions_N_per_m": 1.9, "outer_atoms_move_out_from_slab_middle_A": [{"Gd": 0.19, "B": -0.08}, {"Rh": -0.17}], "moment_within_spheres_of_topmost_atoms_μB": [{"Gd": 7.02}, {"Gd": 7.03}], "their_moment_within_spheres_in_the_crystal_μB": [{"Gd": 7.18}, {"Gd": 7.18}]}, "ground_state": {"method": "r²SCAN", "program": "dft", "energy_above_hull_meV_per_atom": 2, "magnetic_order": "ferromagnetic"}, "notes_on_the_results": {"notes": ["Another cut of this face gives 2.09 J/m², as the mean of its two sides.", "Another cut of this face gives 2.1 J/m²."]}, "run_times": {"this_property": ["The learned potential PET-OMat, first guess at the structure, which DFT may not use (6 atoms): 11 s on 4 vCPUs (AMD EPYC).", "The learned potential PET-OMat, screening and relaxations of candidate slabs, 3 runs (at most 96 atoms): from 28 s (1 face) to 2.9 min (11 faces) on 16 vCPUs, summing to 3.9 min.", "r²SCAN relaxation in a fixed cell, 6 runs (spin-polarised, cell with vacuum): from 25 s (24 atoms, 49 k-points, 6 steps) to 8.9 min (72 atoms, 20 k-points, 8 steps) on 16 vCPUs, summing to 24 min.", "r²SCAN single point, 8 runs (spin-polarised): from 50 s (24 atoms, 100 k-points, cell with vacuum) to 6.7 min (48 atoms, 60 k-points, cell with vacuum) on 16 vCPUs, summing to 24 min.", "r²SCAN single point, 3 runs (6 atoms, spin-polarised): from 37 s (2,200 k-points) to 2.1 min (2,592 k-points) on 4 vCPUs (Intel Xeon), summing to 4.5 min.", "Together these used 14 vCPU-hours.", "These runs were for 6 cuts of its faces together."]}}